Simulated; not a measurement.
{"formula": "GeS", "space_group": "Pnma", "property": "one free layer's structure and bands, and the energy to peel it off the crystal", "method": {"name": "r²SCAN+rVV10, with HSE06 for the gap that is marked so", "program": "dft", "known_error": "In our tests its exfoliation energies lay within the wide scatter of measurements for three crystals and 35% under the one measurement for a fourth, the gaps of 11 monolayers were on average a fifth narrower than tunnelling spectra give on a substrate (which itself narrows them), and the ionisation energies of three dichalcogenides were within 0.15 eV of the usual values on a substrate, so that with the narrow gaps their affinities came out 0.4 to 0.6 eV too large, while wide-gap BN's ionisation energy was 1.5 eV too small. Those tests were all without HSE06."}, "notes": ["The layer's values leave out spin–orbit coupling.", "The layer was relaxed with about 14 Å of vacuum between its images, keeping its symmetry, and wasn't tested for distortions or unstable vibrations. Its cell is converged to about 0.3% by its stress, with any steps made between relaxations in fixed cells.", "The space group and the ground state are the bulk crystal's, as are the sizes of the errors in the later notes, though their warnings about the method hold for the layer too.", "The remaining notes are on the crystal's structure and ground state.", "The gap in r²SCAN+rVV10 is typically 20 to 30% too narrow, by our tests."], "caution": "Some of these results are doubtful; see the notes after them.", "structure": {"free_layer": {"layer_group_in_its_standard_setting": "pm2_1n", "cell": {"a": 3.535, "b": 4.599, "gamma": 90.0}, "columns": ["element", "x", "y", "height_Å"], "atoms": [["Ge", 0.0, 0.0752, -1.302], ["Ge", 0.5, 0.5752, 1.302], ["S", 0.5, 0.4248, -1.001], ["S", 0.0, 0.9248, 1.001]], "relaxed_in": "r²SCAN+rVV10"}, "bulk_crystal": {"cell": {"a": 10.574, "b": 3.604, "c": 4.424}, "sites": [["Ge", "4c", 0.1244, 0.25, 0.1302], ["S", "4c", 0.3476, 0.25, 0.9902]], "relaxed_in": "r²SCAN+rVV10", "starting_structure": "a measured one from the Crystallography Open Database"}}, "values": {"exfoliation_energy_meV_per_Å2": 29.5, "exfoliation_energy_meV_per_atom": 118, "layer_band_gap_eV": 1.97, "layer_gap_is_direct": true, "layer_valence_top_at": "Γ", "layer_conduction_bottom_at": "Γ", "layer_band_gap_hse06_eV": 2.42, "layer_ionisation_energy_eV": 5.33, "layer_electron_affinity_eV": 3.35, "layer_magnetic_order": "none", "layer_thickness_between_outermost_nuclei_Å": 2.6, "layer_strain_when_freed_percent": {"least": -1.9, "greatest": 3.9}, "layer_spacing_in_the_crystal_Å": 5.29, "shortest_contact_between_layers_Å": 3.38}, "ground_state": {"method": "r²SCAN+rVV10", "program": "dft", "energy_above_hull_meV_per_atom": 20, "magnetic_order": "none"}, "notes_on_the_results": {"notes": ["Where the edges lie is less sure than the gap, since other valleys may come close.", "In HSE06, by the DFT code, at the same positions and without spin–orbit coupling, the layer's gap is 2.42 eV, direct or nearly so. The crystal's gap in HSE06 is 1.69 eV.", "The shortest contact between the crystal's layers is Ge–S, which may be partly a chemical bond, unlike those in the van der Waals crystals of our tests."]}, "run_times": {"this_property": ["r²SCAN+rVV10 single point, 9 runs: from 5 s to 15 s (both of those: 8 atoms, 105 k-points) on 4 vCPUs, summing to 96 s.", "r²SCAN+rVV10 relaxation in a fixed cell, 7 runs (4 atoms, 35 k-points, cell with vacuum): from 13 s to 26 s (both of those: 3 steps) on 4 vCPUs, summing to 2.4 min.", "r²SCAN+rVV10 single point with band energies, 3 runs (4 atoms, 35 k-points, cell with vacuum): from 9 s (bands at 23 k-points) to 13 s (bands at 69 k-points) on 4 vCPUs (AMD EPYC), summing to 32 s.", "HSE06 single point with band energies, 2 runs: 52 s (4 atoms, 50 k-points, bands at 5 k-points) and 66 s (8 atoms, 96 k-points, bands at 3 k-points) on 16 vCPUs.", "Together these used 50 vCPU-minutes."]}}